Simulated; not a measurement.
{"formula": "TlLa2FeO6", "space_group": "P2_1/c", "property": "Bader charges", "method": {"name": "r²SCAN+U (U = 2.5 eV on Fe), with Bader's analysis of the density", "program": "our DFT code", "known_error": "In our tests on over 100 crystals, our DFT code's and VASP's mean charges of an element differed by 0.01 e in the median, and by about 0.3 e at most, in perchlorates, where our DFT code's match a calculation with all the electrons."}, "notes": ["A Bader charge is not an oxidation state: in a salt it's usually smaller, and in an alloy it also counts how the atoms share the space.", "Our own script averages the atoms' charges, and gives any maximum of the density on a bond between two like atoms of a non-metal or metalloid to those atoms.", "The values leave out spin–orbit coupling.", "The remaining notes are on the crystal's structure and ground state.", "In our tests on oxides, the gap in r²SCAN with a U missed measured ones by 0.5 eV on average, and was about as often too wide as too narrow.", "r²SCAN+U can choose the wrong magnetic order, or give one to a crystal that really has none."], "structure": {"cell": {"a": 5.682, "b": 5.918, "c": 9.973, "beta": 124.97}, "sites": [["La", "4e", 0.2661, 0.0558, 0.7508], ["Fe", "2a", 0, 0, 0], ["Tl", "2d", 0.5, 0, 0.5], ["O", "4e", 0.1253, 0.0426, 0.2346], ["O", "4e", 0.2442, 0.7127, 0.0616], ["O", "4e", 0.3424, 0.185, 0.0538]], "relaxed_in": "r²SCAN+U (U = 2.5 eV on Fe)", "starting_structure": "a guess, made by putting other elements into a known structure and scaling its cell"}, "values": {"mean_charges_e": {"Tl": 1.54, "La": 2.16, "Fe": 1.91, "O": -1.29}, "mean_basin_volumes_Å3": {"La": 18.1, "Fe": 7.6, "Tl": 14.9, "O": 13.1}}, "ground_state": {"method": "r²SCAN+U", "program": "our DFT code", "energy_above_hull_meV_per_atom": 50, "magnetic_order": "antiferromagnetic"}, "run_times": {"this_property": ["Our DFT code, r²SCAN+U single point with Bader charges (40 atoms, 90 k-points, spin-polarised): 2.0 min on 16 vCPUs (Intel Xeon)."]}}